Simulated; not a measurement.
{"formula": "Mn4Au2CN", "space_group": "P-3m1", "property": "relaxed structure and formation energy", "method": {"name": "r²SCAN", "program": "dft", "known_error": "On magnetic metals in our tests, it missed measured formation enthalpies by 0.08 eV per atom and volumes by 2% on average. Its competing phases and elements may have used any of our builds. Put on one zero, their energies agreed within 0.13 meV per atom in nine of ten, but about one magnetic run in fifty ended in another state."}, "notes": ["A learned potential took the relaxation's first steps, and DFT finished it. No distortion of lower symmetry was looked for, except any that an order of spins or orbitals brings, so the crystal may be unstable against one.", "The values with spin–orbit coupling rest on a further run, with no atom moved and the spins started along c. All the others leave it out.", "The hull is built from a list of measured and predicted phases of these elements, in the same method. Most of those were relaxed by a learned potential and then loosely by DFT, which in a few left the potential's cell as it was.", "In our tests the cohesive energies of 22 transition metals missed by 0.4 eV per atom on average, and a compound carries its elements' errors in proportion.", "The states at the Fermi level are averaged over about 0.1 eV.", "A label such as Mn1 counts that element's sites, in the structure's order.", "Our list of phases has no other structure of this formula, so none was compared.", "r²SCAN can give a metal moments that are too large, or that the real one lacks, and can choose the wrong order.", "r²SCAN's large moments on Mn made several metals' volumes over 5% too large in our tests."], "values": {"formation_energy_eV_per_atom": -0.279, "energy_above_hull_meV_per_atom": 122, "cohesive_energy_eV_per_atom": 4.3, "band_gap_eV": 0.0, "states_at_fermi_level_per_eV_per_atom": 0.33, "unenhanced_sommerfeld_coefficient_mJ_per_K2_per_mol_of_atoms": 0.77, "density_g_per_cm3": 10.39, "volume_Å3_per_atom": 12.78, "magnetic_order": "antiferromagnetic", "kind_of_order_is_decided_in_this_method": true, "net_moment_μB_per_formula_unit": 0.0, "formation_energy_with_spin_orbit_eV_per_atom": -0.286, "band_gap_with_spin_orbit_eV": 0.0, "states_at_fermi_level_with_spin_orbit_per_eV_per_atom": 0.33, "dimensions_of_bonding": 3, "is_polar": false, "nearest_neighbours_Å": {"Mn–C": 2.04, "Mn–N": 2.06, "Mn–Au": 2.79}, "neighbours": {"Mn1": "3 C at 2.04 Å, 9 Mn (3 at 2.80 and 6 at 2.98 Å) and 3 Au at 2.80 Å", "Mn2": "3 N at 2.06 Å, 3 Au at 2.79 Å and 9 Mn (3 at 2.86 and 6 at 2.98 Å)", "Au": "6 Mn (3 at 2.79 and 3 at 2.80 Å) and 6 Au at 2.98 Å [anticuboctahedron]", "C": "6 Mn at 2.04 Å [CMn₆ octahedron, angles 86 to 94°]", "N": "6 Mn at 2.06 Å [NMn₆ octahedron]"}, "lowest_mixture_of_other_formulas": [{"formula": "Mn3AuN", "space_group": "Pm-3m", "share_of_atoms": 0.625, "formation_energy_eV_per_atom": -0.504, "structure_is_from": "the Materials Project"}, {"formula": "MnAu", "space_group": "P4/mmm", "share_of_atoms": 0.25, "formation_energy_eV_per_atom": -0.345, "structure_is_from": "the Materials Project"}, {"formula": "C", "share_of_atoms": 0.125}], "energy_above_that_mixture_meV_per_atom": 122}, "structure": {"cell": {"a": 2.98, "c": 13.294}, "sites": [["Mn", "2d", "1/3", "2/3", 0.083], ["Mn", "2d", "1/3", "2/3", 0.4141], ["Au", "2d", "1/3", "2/3", 0.7508], ["C", "1a", 0, 0, 0], ["N", "1b", 0, 0, 0.5]], "relaxed_in": "r²SCAN", "before_relaxation": {"source": "a calculated one from the Open Quantum Materials Database", "space_group": "P-3m1", "cell": {"a": 2.925, "c": 13.027}, "sites": [["Mn", "2d", "1/3", "2/3", 0.0796], ["Mn", "2d", "1/3", "2/3", 0.4216], ["Au", "2d", "1/3", "2/3", 0.7488], ["C", "1a", 0, 0, 0], ["N", "1b", 0, 0, 0.5]]}}, "notes_on_the_results": {"notes": ["Through its 3 C, Mn1 shares edges with 3 Mn, and corners with 9 Mn (Mn–C–Mn 94 to 180°). Through its 3 N, Mn2 shares edges with 3 Mn, and corners with 9 Mn (Mn–N–Mn 92 to 180°). That count leaves out Au.", "The formation energy is relative to antiferromagnetic δ-Mn (lower in r²SCAN than its usual form), fcc Au, graphite and N₂ molecules.", "In its magnetic order, a distortion strains the crystal by up to 0.5% and shifts atoms by up to 0.06 Å, which is averaged out in the structure that is given. Before that averaging, Mn2 has 3 N (1 at 2.01 and 2 at 2.09 Å)."]}, "run_times": {"relaxation_and_ground_state": ["The learned potential PET-OMat, first guess at the structure, which DFT may not use (8 atoms): 10 s on 4 vCPUs (AMD EPYC).", "r²SCAN single point, 14 runs (8 atoms, spin-polarised): from 12 s (128 k-points) to 57 s (972 k-points) on 4 vCPUs (Intel Xeon), summing to 6.4 min.", "r²SCAN single point, 16 runs (16 atoms, spin-polarised): from 7 s (225 k-points, light settings) to 69 s (576 k-points) on 16 vCPUs, summing to 5.3 min.", "r²SCAN relaxation, 6 runs (spin-polarised): from 10 s (8 atoms, 441 k-points, 7 steps) to 43 s (16 atoms, 576 k-points, 4 steps) on 16 vCPUs (AMD EPYC), summing to 1.9 min.", "r²SCAN single point with band energies (16 atoms, 576 k-points, bands at 303 k-points, spin-polarised): 1.9 min on 16 vCPUs (Intel Xeon).", "r²SCAN single point with density of states (16 atoms, 100 k-points, 800-point k-mesh for the density of states, spin-polarised): 73 s on 16 vCPUs (Intel Xeon).", "r²SCAN+SOC single point with density of states (16 atoms, 100 k-points, 800-point k-mesh for the density of states): 55 s on 16 vCPUs (AMD EPYC).", "Together these used 3.5 vCPU-hours."]}}